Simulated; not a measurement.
{"formula": "Cs3Ce2YSe6", "space_group": "C2/m", "property": "band gap", "method": {"name": "HSE06, without phonons or spin–orbit coupling", "program": "dft", "known_error": "We have no test on such magnets, and in our tests on 44 magnetic insulators of 3d metals HSE06 missed the measured gap by 0.7 eV on average."}, "notes": ["Coordinates of k are in the reciprocal axes of the conventional cell.", "The remaining notes are on the crystal's structure and ground state.", "r²SCAN leaves the 4f electron of trivalent Ce at the Fermi level, which can make an insulator a metal. A partly filled 4f shell has several states in r²SCAN, and a calculation can end in one that is up to 0.1 eV per atom above the lowest.", "r²SCAN+rVV10 can choose the wrong magnetic order, or give one to a crystal that really has none."], "caution": "The crystal's structure or ground state is in some doubt; see the notes after the results.", "structure": {"cell": {"a": 7.526, "b": 13.034, "c": 8.682, "beta": 106.8}, "sites": [["Cs", "2a", 0, 0, 0], ["Cs", "4g", 0, 0.3313, 0], ["Ce", "4h", 0, 0.1665, 0.5], ["Y", "2d", 0, 0.5, 0.5], ["Se", "4i", 0.2395, 0, 0.6905], ["Se", "8j", 0.2252, 0.338, 0.6894]], "relaxed_in": "r²SCAN+rVV10", "starting_structure": "a calculated one from the Alexandria database"}, "values": {"band_gap_eV": 2.83, "gap_type": "indirect", "valence_top_at": "Γ", "conduction_bottom_at": "zone-boundary point k = (0, 1, 0)", "least_direct_gap_eV": 3.09, "least_direct_gap_at": "zone-boundary point k = (0, 1, 0)"}, "ground_state": {"method": "r²SCAN+rVV10", "program": "dft", "energy_above_hull_meV_per_atom": 3, "band_gap_eV": 0.9, "magnetic_order": "antiferromagnetic", "kind_of_order_is_decided_in_this_method": false}, "notes_on_the_results": {"notes": ["The remaining notes are on the crystal's structure and ground state.", "The magnetic order is undecided, since the lowest states are too close to rank with confidence.", "The gap depends on the order: in r²SCAN+rVV10 and on the same k-points, another state, with a net moment of 2.0 μB per formula unit, has a gap that is 0.09 eV narrower."]}, "run_times": {"this_property": ["HSE06 single point with band energies (12 atoms, 3×3×3 k-mesh, bands at 6 k-points, spin-polarised): 8.1 min on 16 vCPUs (Intel Xeon)."]}}